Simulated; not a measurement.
{"series": "Ions by the loss of H from the hydroxyl compounds ROH, in the gas", "what_changes": "the group R", "about": "These values are gathered from the members' own records, and the series may have further members that aren't given here. A pair of members is compared in the methods that have both. The methods disagree on it if two put it in opposite orders, each by more than any stated margin, and it's otherwise too close to tell if one is within that margin. Signs are counted likewise. A percentage is null where the mean size is within the margin. Agreement between methods doesn't show that they're right.", "quantities": [{"quantity": "the threshold at 0 K of dissociative attachment, with the electron on what is lost, in eV", "methods_and_checks": ["A threshold is the least energy that an electron has to bring for the parts at rest, with no barrier or resonance calculated, and a negative one means that the step gives out energy. Single points in PySCF, in a triple-zeta basis with diffuse functions (quadruple zeta for CCSD(T)), on ωB97X-D3(BJ) structures, with a shared spin–orbit shift and, unless the value is vertical, zero-point energy. A member may never have been made. Each ion has the lowest form that any start reached. Other isomers weren't searched for, and may lie lower. Thresholds of attachment aren't checked against measurements."], "members": [{"member": "e⁻ + H2O → OH + H⁻", "ωB97M-V": 4.23, "PBE0-D3(BJ)": 4.29, "r²SCAN-D4": 4.19, "B2GP-PLYP-D3(BJ)": 4.42, "CCSD(T)": 4.32}, {"member": "e⁻ + MeOH → CH2OH + H⁻", "ωB97M-V": 3.28, "PBE0-D3(BJ)": 3.32, "r²SCAN-D4": 3.17, "B2GP-PLYP-D3(BJ)": 3.47, "CCSD(T)": 3.35}, {"member": "e⁻ + MeOH → OCH3 + H⁻", "ωB97M-V": 3.58, "PBE0-D3(BJ)": 3.61, "r²SCAN-D4": 3.47, "B2GP-PLYP-D3(BJ)": 3.82, "CCSD(T)": 3.72}, {"member": "e⁻ + EtOH → CH2CH2OH + H⁻", "ωB97M-V": 3.55, "PBE0-D3(BJ)": 3.58, "r²SCAN-D4": 3.41, "B2GP-PLYP-D3(BJ)": 3.73, "CCSD(T)": 3.6}, {"member": "e⁻ + EtOH → CH3CHOH + H⁻", "ωB97M-V": 3.21, "PBE0-D3(BJ)": 3.23, "r²SCAN-D4": 3.08, "B2GP-PLYP-D3(BJ)": 3.4, "CCSD(T)": 3.3}, {"member": "e⁻ + EtOH → OEt + H⁻", "note": "OEt keeps 1 imaginary mode, of up to 64i cm⁻¹, which pushing the atoms that way didn't remove.", "ωB97M-V": 3.56, "PBE0-D3(BJ)": 3.58, "r²SCAN-D4": 3.44, "B2GP-PLYP-D3(BJ)": 3.8, "CCSD(T)": 3.7}, {"member": "e⁻ + nPrOH → CH3CH2CH2O + H⁻", "ωB97M-V": 3.57, "PBE0-D3(BJ)": 3.59, "r²SCAN-D4": 3.45, "B2GP-PLYP-D3(BJ)": 3.81, "CCSD(T)": 3.71}, {"member": "e⁻ + nPrOH → CH3CH2CHOH + H⁻", "ωB97M-V": 3.23, "PBE0-D3(BJ)": 3.25, "r²SCAN-D4": 3.1, "B2GP-PLYP-D3(BJ)": 3.42, "CCSD(T)": 3.32}, {"member": "e⁻ + iPrOH → (CH3)2COH + H⁻", "ωB97M-V": 3.18, "PBE0-D3(BJ)": 3.16, "r²SCAN-D4": 3.01, "B2GP-PLYP-D3(BJ)": 3.36, "CCSD(T)": 3.27}, {"member": "e⁻ + iPrOH → CH3CH(CH2)OH + H⁻", "ωB97M-V": 3.57, "PBE0-D3(BJ)": 3.6, "r²SCAN-D4": 3.43, "B2GP-PLYP-D3(BJ)": 3.74, "CCSD(T)": 3.61}, {"member": "e⁻ + iPrOH → OiPr + H⁻", "ωB97M-V": 3.66, "PBE0-D3(BJ)": 3.68, "r²SCAN-D4": 3.54, "B2GP-PLYP-D3(BJ)": 3.89, "CCSD(T)": 3.78}, {"member": "e⁻ + nBuOH → CH3CH2CH2CH2O + H⁻", "ωB97M-V": 3.56, "PBE0-D3(BJ)": 3.58, "r²SCAN-D4": 3.44, "B2GP-PLYP-D3(BJ)": 3.8, "CCSD(T)": 3.71}, {"member": "e⁻ + nBuOH → CH3CH2CH2CHOH + H⁻", "ωB97M-V": 3.23, "PBE0-D3(BJ)": 3.24, "r²SCAN-D4": 3.09, "B2GP-PLYP-D3(BJ)": 3.41, "CCSD(T)": 3.31}, {"member": "e⁻ + tBuOH → CH3C(CH2)(CH3)OH + H⁻", "ωB97M-V": 3.58, "PBE0-D3(BJ)": 3.61, "r²SCAN-D4": 3.44, "B2GP-PLYP-D3(BJ)": 3.75, "CCSD(T)": 3.63}, {"member": "e⁻ + tBuOH → OtBu + H⁻", "ωB97M-V": 3.68, "PBE0-D3(BJ)": 3.71, "r²SCAN-D4": 3.57, "B2GP-PLYP-D3(BJ)": 3.91, "CCSD(T)": 3.8}, {"member": "e⁻ + HOCH2CH2OH → HOCH2CH2O + H⁻", "ωB97M-V": 3.62, "PBE0-D3(BJ)": 3.64, "r²SCAN-D4": 3.49, "B2GP-PLYP-D3(BJ)": 3.86, "CCSD(T)": 3.76}, {"member": "e⁻ + HOCH2CH2OH → HOCHCH2OH + H⁻", "ωB97M-V": 3.2, "PBE0-D3(BJ)": 3.21, "r²SCAN-D4": 3.06, "B2GP-PLYP-D3(BJ)": 3.4, "CCSD(T)": 3.29}, {"member": "e⁻ + phenol → C6H5O (SMILES Oc1[c]cccc1) + H⁻", "ωB97M-V": 4.07, "PBE0-D3(BJ)": 4.07, "r²SCAN-D4": 3.89, "B2GP-PLYP-D3(BJ)": 4.26, "CCSD(T)": 4.1}, {"member": "e⁻ + phenol → OPh + H⁻", "note": "In the reference determinant of B2GP-PLYP-D3(BJ), OPh is a mixture of spins (⟨S²⟩ is 0.97, against 0.75 for a pure doublet), which makes B2GP-PLYP-D3(BJ) less sure.", "ωB97M-V": 2.9, "PBE0-D3(BJ)": 2.97, "r²SCAN-D4": 2.82, "B2GP-PLYP-D3(BJ)": 3.26, "CCSD(T)": 3.01}], "agreement": {"margin": 0.05, "all methods": {"on_each_member's_sign": {"agree": 19, "disagree": 0}, "on_each_pair's_order": {"agree": 128, "disagree": 0, "too_close_to_tell": 43}}, "PBE0-D3(BJ) against ωB97M-V": {"on_each_member's_sign": {"agree": 19, "disagree": 0}, "on_each_pair's_order": {"agree": 132, "disagree": 0, "too_close_to_tell": 39}, "mean_difference": 0.0242, "mean_absolute_difference_as_percent_of_the_mean_size": 0.8, "mean_absolute_difference_in_changes_between_members_as_percent_of_their_mean_size": 6.0}, "r²SCAN-D4 against ωB97M-V": {"on_each_member's_sign": {"agree": 19, "disagree": 0}, "on_each_pair's_order": {"agree": 130, "disagree": 0, "too_close_to_tell": 41}, "mean_difference": -0.125, "mean_absolute_difference_as_percent_of_the_mean_size": 3.6, "mean_absolute_difference_in_changes_between_members_as_percent_of_their_mean_size": 9.1}, "B2GP-PLYP-D3(BJ) against ωB97M-V": {"on_each_member's_sign": {"agree": 19, "disagree": 0}, "on_each_pair's_order": {"agree": 131, "disagree": 0, "too_close_to_tell": 40}, "mean_difference": 0.213, "mean_absolute_difference_as_percent_of_the_mean_size": 6.1, "mean_absolute_difference_in_changes_between_members_as_percent_of_their_mean_size": 12.8}, "CCSD(T) against ωB97M-V": {"on_each_member's_sign": {"agree": 19, "disagree": 0}, "on_each_pair's_order": {"agree": 129, "disagree": 0, "too_close_to_tell": 42}, "mean_difference": 0.0963, "mean_absolute_difference_as_percent_of_the_mean_size": 2.8, "mean_absolute_difference_in_changes_between_members_as_percent_of_their_mean_size": 12.5}}}, {"quantity": "the threshold at 0 K of dissociative ionisation, in eV", "methods_and_checks": ["A threshold is the least energy that an electron has to bring for the parts at rest, with no barrier or resonance calculated, and a negative one means that the step gives out energy. Single points in PySCF, in a triple-zeta basis with diffuse functions (quadruple zeta for CCSD(T)), on ωB97X-D3(BJ) structures, with a shared spin–orbit shift and, unless the value is vertical, zero-point energy. A member may never have been made. Each ion has the lowest form that any start reached. Other isomers weren't searched for, and may lie lower. The check that follows covers only the members that are marked as within it. On 16 measured thresholds of dissociative ionisation (of halomethanes, three hydrides and three carbonyls), ωB97M-V is off by a mean of 0.25 eV (2.1%), which passes the limit of 3% that was set beforehand, as do its trends."], "members": [{"member": "e⁻ + H2O → OH⁺ + H + 2 e⁻", "ωB97M-V": 17.97, "PBE0-D3(BJ)": 17.83, "r²SCAN-D4": 17.86, "B2GP-PLYP-D3(BJ)": 17.85, "CCSD(T)": 17.96}, {"member": "e⁻ + MeOH → CH2OH⁺ + H + 2 e⁻", "note": "It's within the check.", "ωB97M-V": 11.52, "PBE0-D3(BJ)": 11.56, "r²SCAN-D4": 11.59, "B2GP-PLYP-D3(BJ)": 11.5, "CCSD(T)": 11.58}, {"member": "e⁻ + MeOH → OCH3⁺ (rearranged) + H + 2 e⁻", "note": "OCH3⁺ has 1 stretched or broken C–H bond (1.89 Å) and 1 new O–H contact at a bonding distance (0.98 Å). So this value isn't comparable with an intact ion's.", "ωB97M-V": 11.52, "PBE0-D3(BJ)": 11.56, "r²SCAN-D4": 11.59, "B2GP-PLYP-D3(BJ)": 11.5, "CCSD(T)": 11.58}, {"member": "e⁻ + EtOH → CH2CH2OH⁺ (rearranged) + H + 2 e⁻", "note": "CH2CH2OH⁺ has 1 stretched or broken C–H bond (2.07 Å) and 1 new C–H contact at a bonding distance (1.10 Å). So this value isn't comparable with an intact ion's.", "ωB97M-V": 10.6, "PBE0-D3(BJ)": 10.57, "r²SCAN-D4": 10.56, "B2GP-PLYP-D3(BJ)": 10.6, "CCSD(T)": 10.74}, {"member": "e⁻ + EtOH → CH3CHOH⁺ + H + 2 e⁻", "note": "It's within the check.", "ωB97M-V": 10.6, "PBE0-D3(BJ)": 10.57, "r²SCAN-D4": 10.56, "B2GP-PLYP-D3(BJ)": 10.6, "CCSD(T)": 10.74}, {"member": "e⁻ + EtOH → OEt⁺ (rearranged) + H + 2 e⁻", "note": "OEt⁺ has 1 stretched or broken C–H bond (1.89 Å) and 1 new O–H contact at a bonding distance (0.98 Å). So this value isn't comparable with an intact ion's.", "ωB97M-V": 10.6, "PBE0-D3(BJ)": 10.57, "r²SCAN-D4": 10.56, "B2GP-PLYP-D3(BJ)": 10.6, "CCSD(T)": 10.74}, {"member": "e⁻ + nPrOH → CH3CH2CH2O⁺ (rearranged) + H + 2 e⁻", "note": "CH3CH2CH2O⁺ has 1 stretched or broken C–H bond (1.88 Å) and 1 new O–H contact at a bonding distance (0.98 Å). So this value isn't comparable with an intact ion's.", "ωB97M-V": 10.43, "PBE0-D3(BJ)": 10.37, "r²SCAN-D4": 10.37, "B2GP-PLYP-D3(BJ)": 10.43, "CCSD(T)": 10.57}, {"member": "e⁻ + nPrOH → CH3CH2CHOH⁺ + H + 2 e⁻", "note": "It's within the check.", "ωB97M-V": 10.43, "PBE0-D3(BJ)": 10.37, "r²SCAN-D4": 10.37, "B2GP-PLYP-D3(BJ)": 10.43, "CCSD(T)": 10.57}, {"member": "e⁻ + iPrOH → (CH3)2COH⁺ + H + 2 e⁻", "note": "It's within the check.", "ωB97M-V": 9.98, "PBE0-D3(BJ)": 9.92, "r²SCAN-D4": 9.91, "B2GP-PLYP-D3(BJ)": 9.99, "CCSD(T)": 10.16}, {"member": "e⁻ + iPrOH → CH3CH(CH2)OH⁺ (rearranged) + H + 2 e⁻", "note": "CH3CH(CH2)OH⁺ has 1 stretched or broken C–H bond (2.08 Å) and 1 new C–H contact at a bonding distance (1.10 Å). So this value isn't comparable with an intact ion's.", "ωB97M-V": 9.98, "PBE0-D3(BJ)": 9.92, "r²SCAN-D4": 9.91, "B2GP-PLYP-D3(BJ)": 9.99, "CCSD(T)": 10.16}, {"member": "e⁻ + iPrOH → OiPr⁺ (rearranged) + H + 2 e⁻", "note": "OiPr⁺ has 1 stretched or broken C–H bond (1.89 Å) and 1 new O–H contact at a bonding distance (0.98 Å). So this value isn't comparable with an intact ion's.", "ωB97M-V": 9.98, "PBE0-D3(BJ)": 9.92, "r²SCAN-D4": 9.91, "B2GP-PLYP-D3(BJ)": 9.99, "CCSD(T)": 10.16}, {"member": "e⁻ + nBuOH → CH3CH2CH2CH2O⁺ (rearranged) + H + 2 e⁻", "note": "CH3CH2CH2CH2O⁺ has 1 stretched or broken C–H bond (1.88 Å) and 1 new O–H contact at a bonding distance (0.98 Å). So this value isn't comparable with an intact ion's.", "ωB97M-V": 10.36, "PBE0-D3(BJ)": 10.3, "r²SCAN-D4": 10.3, "B2GP-PLYP-D3(BJ)": 10.36, "CCSD(T)": 10.5}, {"member": "e⁻ + nBuOH → CH3CH2CH2CHOH⁺ + H + 2 e⁻", "note": "It's within the check.", "ωB97M-V": 10.36, "PBE0-D3(BJ)": 10.3, "r²SCAN-D4": 10.3, "B2GP-PLYP-D3(BJ)": 10.36, "CCSD(T)": 10.5}, {"member": "e⁻ + tBuOH → CH3C(CH2)(CH3)OH⁺ (rearranged) + H + 2 e⁻", "note": "CH3C(CH2)(CH3)OH⁺ has 1 stretched or broken C–C bond (2.55 Å) and 1 new C–C contact at a bonding distance (1.53 Å). So this value isn't comparable with an intact ion's.", "ωB97M-V": 10.09, "PBE0-D3(BJ)": 9.99, "r²SCAN-D4": 10.01, "B2GP-PLYP-D3(BJ)": 10.09, "CCSD(T)": 10.28}, {"member": "e⁻ + tBuOH → OtBu⁺ (rearranged) + H + 2 e⁻", "note": "OtBu⁺ has 1 stretched or broken C–C bond (2.40 Å) and 1 new C–O contact at a bonding distance (1.47 Å). So this value isn't comparable with an intact ion's.", "ωB97M-V": 10.27, "PBE0-D3(BJ)": 10.2, "r²SCAN-D4": 10.18, "B2GP-PLYP-D3(BJ)": 10.23, "CCSD(T)": 10.45}, {"member": "e⁻ + HOCH2CH2OH → HOCH2CH2O⁺ (rearranged) + H + 2 e⁻", "note": "HOCH2CH2O⁺ has 1 stretched or broken C–H bond (1.84 Å) and 1 new O–H contact at a bonding distance (1.00 Å). So this value isn't comparable with an intact ion's.", "ωB97M-V": 10.53, "PBE0-D3(BJ)": 10.48, "r²SCAN-D4": 10.48, "B2GP-PLYP-D3(BJ)": 10.53, "CCSD(T)": 10.66}, {"member": "e⁻ + HOCH2CH2OH → HOCHCH2OH⁺ + H + 2 e⁻", "note": "It's within the check.", "ωB97M-V": 10.53, "PBE0-D3(BJ)": 10.49, "r²SCAN-D4": 10.48, "B2GP-PLYP-D3(BJ)": 10.53, "CCSD(T)": 10.66}, {"member": "e⁻ + phenol → C6H5O⁺ (from the SMILES Oc1[c]cccc1) + H + 2 e⁻", "note": "It's within the check.", "ωB97M-V": 13.24, "PBE0-D3(BJ)": 13.04, "r²SCAN-D4": 12.92, "B2GP-PLYP-D3(BJ)": 13.29, "CCSD(T)": 13.41}, {"member": "e⁻ + phenol → OPh⁺ + H + 2 e⁻", "note": "It's within the check.", "ωB97M-V": 12.23, "PBE0-D3(BJ)": 12.26, "r²SCAN-D4": 12.26, "B2GP-PLYP-D3(BJ)": 12.16, "CCSD(T)": 12.26}], "agreement": {"margin": 0.05, "all methods": {"on_each_member's_sign": {"agree": 19, "disagree": 0}, "on_each_pair's_order": {"agree": 159, "disagree": 0, "too_close_to_tell": 12}}, "PBE0-D3(BJ) against ωB97M-V": {"on_each_member's_sign": {"agree": 19, "disagree": 0}, "on_each_pair's_order": {"agree": 161, "disagree": 0, "too_close_to_tell": 10}, "mean_difference": -0.0526, "mean_absolute_difference_as_percent_of_the_mean_size": 0.6, "mean_absolute_difference_in_changes_between_members_as_percent_of_their_mean_size": 3.9}, "r²SCAN-D4 against ωB97M-V": {"on_each_member's_sign": {"agree": 19, "disagree": 0}, "on_each_pair's_order": {"agree": 161, "disagree": 0, "too_close_to_tell": 10}, "mean_difference": -0.0579, "mean_absolute_difference_as_percent_of_the_mean_size": 0.7, "mean_absolute_difference_in_changes_between_members_as_percent_of_their_mean_size": 4.9}, "B2GP-PLYP-D3(BJ) against ωB97M-V": {"on_each_member's_sign": {"agree": 19, "disagree": 0}, "on_each_pair's_order": {"agree": 161, "disagree": 0, "too_close_to_tell": 10}, "mean_difference": -0.01, "mean_absolute_difference_as_percent_of_the_mean_size": 0.2, "mean_absolute_difference_in_changes_between_members_as_percent_of_their_mean_size": 2.1}, "CCSD(T) against ωB97M-V": {"on_each_member's_sign": {"agree": 19, "disagree": 0}, "on_each_pair's_order": {"agree": 159, "disagree": 0, "too_close_to_tell": 12}, "mean_difference": 0.129, "mean_absolute_difference_as_percent_of_the_mean_size": 1.2, "mean_absolute_difference_in_changes_between_members_as_percent_of_their_mean_size": 3.8}}}, {"quantity": "the threshold at 0 K of dissociative attachment, with the electron on what remains, in eV", "methods_and_checks": ["A threshold is the least energy that an electron has to bring for the parts at rest, with no barrier or resonance calculated, and a negative one means that the step gives out energy. Single points in PySCF, in a triple-zeta basis with diffuse functions (quadruple zeta for CCSD(T)), on ωB97X-D3(BJ) structures, with a shared spin–orbit shift and, unless the value is vertical, zero-point energy. A member may never have been made. Each ion has the lowest form that any start reached. Other isomers weren't searched for, and may lie lower. Thresholds of attachment aren't checked against measurements."], "members": [{"member": "e⁻ + H2O → OH⁻ + H", "ωB97M-V": 3.29, "PBE0-D3(BJ)": 3.29, "r²SCAN-D4": 3.25, "B2GP-PLYP-D3(BJ)": 3.19, "CCSD(T)": 3.26}, {"member": "e⁻ + MeOH → CH2OH⁻ + H", "ωB97M-V": 4.26, "PBE0-D3(BJ)": 4.31, "r²SCAN-D4": 4.27, "B2GP-PLYP-D3(BJ)": 4.3, "CCSD(T)": 4.27}, {"member": "e⁻ + MeOH → OCH3⁻ + H", "ωB97M-V": 2.88, "PBE0-D3(BJ)": 2.82, "r²SCAN-D4": 2.76, "B2GP-PLYP-D3(BJ)": 2.83, "CCSD(T)": 2.9}, {"member": "e⁻ + EtOH → CH2CH2OH⁻ + H", "ωB97M-V": 3.67, "PBE0-D3(BJ)": 3.66, "r²SCAN-D4": 3.64, "B2GP-PLYP-D3(BJ)": 3.67, "CCSD(T)": 3.67}, {"member": "e⁻ + EtOH → CH3CHOH⁻ + H", "ωB97M-V": 4.27, "PBE0-D3(BJ)": 4.3, "r²SCAN-D4": 4.24, "B2GP-PLYP-D3(BJ)": 4.29, "CCSD(T)": 4.27}, {"member": "e⁻ + EtOH → OEt⁻ + H", "ωB97M-V": 2.77, "PBE0-D3(BJ)": 2.7, "r²SCAN-D4": 2.62, "B2GP-PLYP-D3(BJ)": 2.7, "CCSD(T)": 2.77}, {"member": "e⁻ + nPrOH → CH3CH2CH2O⁻ + H", "ωB97M-V": 2.7, "PBE0-D3(BJ)": 2.64, "r²SCAN-D4": 2.55, "B2GP-PLYP-D3(BJ)": 2.64, "CCSD(T)": 2.7}, {"member": "e⁻ + nPrOH → CH3CH2CHOH⁻ + H", "ωB97M-V": 4.12, "PBE0-D3(BJ)": 4.14, "r²SCAN-D4": 4.07, "B2GP-PLYP-D3(BJ)": 4.13, "CCSD(T)": 4.11}, {"member": "e⁻ + iPrOH → (CH3)2COH⁻ + H", "ωB97M-V": 4.04, "PBE0-D3(BJ)": 3.97, "r²SCAN-D4": 3.87, "B2GP-PLYP-D3(BJ)": 3.98, "CCSD(T)": 3.98}, {"member": "e⁻ + iPrOH → CH3CH(CH2)OH⁻ + H", "ωB97M-V": 3.69, "PBE0-D3(BJ)": 3.69, "r²SCAN-D4": 3.65, "B2GP-PLYP-D3(BJ)": 3.69, "CCSD(T)": 3.69}, {"member": "e⁻ + iPrOH → OiPr⁻ + H", "ωB97M-V": 2.7, "PBE0-D3(BJ)": 2.64, "r²SCAN-D4": 2.55, "B2GP-PLYP-D3(BJ)": 2.62, "CCSD(T)": 2.68}, {"member": "e⁻ + nBuOH → CH3CH2CH2CH2O⁻ + H", "ωB97M-V": 2.68, "PBE0-D3(BJ)": 2.61, "r²SCAN-D4": 2.52, "B2GP-PLYP-D3(BJ)": 2.61, "CCSD(T)": 2.67}, {"member": "e⁻ + nBuOH → CH3CH2CH2CHOH⁻ + H", "ωB97M-V": 4.1, "PBE0-D3(BJ)": 4.13, "r²SCAN-D4": 4.06, "B2GP-PLYP-D3(BJ)": 4.12, "CCSD(T)": 4.09}, {"member": "e⁻ + tBuOH → CH3C(CH2)(CH3)OH⁻ + H", "ωB97M-V": 3.69, "PBE0-D3(BJ)": 3.7, "r²SCAN-D4": 3.66, "B2GP-PLYP-D3(BJ)": 3.7, "CCSD(T)": 3.69}, {"member": "e⁻ + tBuOH → OtBu⁻ + H", "ωB97M-V": 2.67, "PBE0-D3(BJ)": 2.63, "r²SCAN-D4": 2.54, "B2GP-PLYP-D3(BJ)": 2.59, "CCSD(T)": 2.64}, {"member": "e⁻ + HOCH2CH2OH → HOCH2CH2O⁻ + H", "ωB97M-V": 2.21, "PBE0-D3(BJ)": 2.13, "r²SCAN-D4": 2.06, "B2GP-PLYP-D3(BJ)": 2.15, "CCSD(T)": 2.2}, {"member": "e⁻ + HOCH2CH2OH → HOCHCH2OH⁻ (as loosely held pieces) + H", "note": "HOCHCH2OH⁻ has 1 stretched or broken O–H bond (1.68 Å), 1 stretched or broken C–O bond (3.46 Å) and 1 new O–H contact at a bonding distance (1.00 Å). Without the long bonds, its pieces are C2H3O (Hirshfeld charge -0.82) and OH2 (Hirshfeld charge -0.18). So this value isn't comparable with an intact ion's.", "ωB97M-V": 1.34, "PBE0-D3(BJ)": 1.31, "r²SCAN-D4": 1.17, "B2GP-PLYP-D3(BJ)": 1.22, "CCSD(T)": 1.3}, {"member": "e⁻ + phenol → C6H5O⁻ (from the SMILES Oc1[c]cccc1) + H", "ωB97M-V": 3.11, "PBE0-D3(BJ)": 3.14, "r²SCAN-D4": 3.11, "B2GP-PLYP-D3(BJ)": 3.1, "CCSD(T)": 3.1}, {"member": "e⁻ + phenol → OPh⁻ + H", "ωB97M-V": 1.47, "PBE0-D3(BJ)": 1.39, "r²SCAN-D4": 1.34, "B2GP-PLYP-D3(BJ)": 1.37, "CCSD(T)": 1.45}], "agreement": {"margin": 0.05, "all methods": {"on_each_member's_sign": {"agree": 19, "disagree": 0}, "on_each_pair's_order": {"agree": 160, "disagree": 0, "too_close_to_tell": 11}}, "PBE0-D3(BJ) against ωB97M-V": {"on_each_member's_sign": {"agree": 19, "disagree": 0}, "on_each_pair's_order": {"agree": 160, "disagree": 0, "too_close_to_tell": 11}, "mean_difference": -0.0242, "mean_absolute_difference_as_percent_of_the_mean_size": 1.3, "mean_absolute_difference_in_changes_between_members_as_percent_of_their_mean_size": 5.1}, "r²SCAN-D4 against ωB97M-V": {"on_each_member's_sign": {"agree": 19, "disagree": 0}, "on_each_pair's_order": {"agree": 160, "disagree": 0, "too_close_to_tell": 11}, "mean_difference": -0.0911, "mean_absolute_difference_as_percent_of_the_mean_size": 2.9, "mean_absolute_difference_in_changes_between_members_as_percent_of_their_mean_size": 7.2}, "B2GP-PLYP-D3(BJ) against ωB97M-V": {"on_each_member's_sign": {"agree": 19, "disagree": 0}, "on_each_pair's_order": {"agree": 160, "disagree": 0, "too_close_to_tell": 11}, "mean_difference": -0.04, "mean_absolute_difference_as_percent_of_the_mean_size": 1.6, "mean_absolute_difference_in_changes_between_members_as_percent_of_their_mean_size": 5.6}, "CCSD(T) against ωB97M-V": {"on_each_member's_sign": {"agree": 19, "disagree": 0}, "on_each_pair's_order": {"agree": 160, "disagree": 0, "too_close_to_tell": 11}, "mean_difference": -0.0116, "mean_absolute_difference_as_percent_of_the_mean_size": 0.5, "mean_absolute_difference_in_changes_between_members_as_percent_of_their_mean_size": 2.0}}}]}